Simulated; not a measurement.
{"formula": "SrLa2O4", "space_group": "Fd-3m", "property": "point defect", "of": {"defect": "Y on Sr's site"}, "method": {"name": "r²SCAN supercell at one k-point, searched from several starting structures in PBEsol, corrected for its size, and set against HSE06's band edges", "program": "VASP 6.6.1, with our DFT code for the band edges and the permittivity, and pydefect 0.10.1 for the correction"}, "notes": ["Charges from +1 to −1 were calculated, in a supercell of 56 atoms whose images lie 10.3 Å apart. There, at one mean-value k-point, away from Γ, VASP relaxed ten defect structures with PBEsol, and then, with r²SCAN, the best at each charge that the defect held. A relaxation stops, often at its first step in the second functional, once it is predicted to gain under 4 meV more in the first or 8 meV in the second, and that gain is counted. One that runs out of steps may have up to 50 meV left. The size correction (after Kumagai and Oba) uses a static permittivity of 16.8.", "Only the nearest neighbours are listed, so longer bonds may be left out. Where Y has a partly filled d shell, its levels are less sure, since r²SCAN misplaces such a shell. HSE06 often makes so wide a gap too narrow, by a few tenths of an eV or, in the widest, by over 2 eV, so levels may lie further from one edge or both than is given, and one just inside the true gap may be missed. The edges' error also passes into the formation energies of charged states, and of those with a shallow or localised carrier.", "The remaining notes are on the crystal's structure and ground state.", "The gap in r²SCAN is typically 20 to 30% too narrow, by our tests."], "caution": "Some of these results are doubtful; see the notes after them.", "structure": {"origin_choice": 2, "cell": {"a": 10.321}, "sites": [["Sr", "8a", 0.125, 0.125, 0.125], ["La", "16d", 0.5, 0.5, 0.5], ["O", "32e", 0.264, 0.264, 0.264]], "relaxed_in": "r²SCAN", "starting_structure": "a calculated one from the Materials Project"}, "values": {"host_band_gap_eV": 5.14, "stable_charges": [1, 0], "further_charges_may_be_stable": true, "transition_levels": [{"charges": "+1/0", "above_valence_band_eV": null, "below_conduction_band_eV": null}], "formation_energy_with_fermi_level_at_valence_band_top_eV": {"+1": -3.52, "0": null, "-1": 6.88}, "formation_energy_with_fermi_level_in_mid_gap_eV": -0.95, "growth_for_these_energies": {"favours_the_defect": "most", "chemical_potentials_from_elements_at_0_K_eV": {"Y": -0.79, "Sr": 0.0}, "in_equilibrium_with": ["the phases into which the crystal would decompose, in its place", "elemental Sr", "solid SrO from the Materials Project", "solid SrY₂O₄ from the Materials Project"]}}, "ground_state": {"method": "r²SCAN", "program": "our DFT code", "energy_above_hull_meV_per_atom": 72, "magnetic_order": "none"}, "notes_on_the_results": {"notes": ["Aligned by the mean electrostatic potential, HSE06's valence-band top lies 0.67 eV below r²SCAN's, and its conduction-band bottom 0.19 eV above r²SCAN's, whose gap is 4.28 eV with the supercell's settings. Unless it is said below, a deep level stays put while those edges move, so its depth changes by that edge's shift.", "The level (+1/0) isn't settled: at a charge of 0, the search for a trapped electron found only one that has at most a quarter of its orbital on any one atom, and whose depth this method can't give. Such a carrier can still be a small polaron that one atom shares with its neighbours. By r²SCAN or r²SCAN+rVV10, with the self-interaction taken out, most that we examined had over two thirds of their orbital on seven atoms. It isn't known whether the defect can turn negative.", "At a charge of +1, it has 4 O at 2.23 Å, where Sr had 4 O at 2.48 Å.", "At a charge of −1 it or the atoms near it can rearrange, but the best such structure that was found misses being stable by 0.14 eV where it comes nearest: it has 3 O at 2.19 Å, where Sr had 4 O at 2.48 Å (of which 1 O is now 3.47 Å away), and lies 0.7 Å off the site.", "These energies put the crystal 72 meV per atom above its competing phases of other formulas, so it is taken as level with them, which narrows the chemical potentials' range or fixes them.", "Much of the conduction-band bottom lies on La, whose 4f levels r²SCAN misplaces, so the defect's levels are less sure than usual.", "These further numbers aren't settled. A state at a charge of 0 isn't counted, since a carrier might trap itself more deeply. If it is counted, then by r²SCAN's own states, at +1, 0 and −1, (+1/0) lies 0.21 eV inside the conduction band. A carrier in a wide orbital is counted from its band edge there, and moves with it from r²SCAN to HSE06. The energy of an electron in a wide orbital depends on the cell. At its one k-point, the perfect crystal's lowest empty level lies 0.39 eV above the conduction-band bottom. At a charge of 0 the search for a trapped electron found one that is bound by 0.41 eV, but only 24% of it lies on its leading atom. The distortion that traps the electron costs 1.07 eV, so that its light would peak at 3.66 eV.", "These numbers aren't settled, and are only for information. With the Fermi level at the valence-band top, the formation energy came out at 1.60 eV or less at a charge of 0. A bound isn't a run's energy, but that of the next charge with a weakly bound carrier added.", "O₂ is taken as no richer than at 1000 K and 1 bar, and all else is at 0 K. With the Fermi level less than 3.52 eV above the valence-band top its energy is below zero, so it would form until it had pushed the Fermi level back. No growth is in equilibrium with so unstable a crystal. Its own atoms' chemical potentials are on average 0.07 eV higher than those that are used, and one element's may be many times that, which would shift the formation energies, but not the levels.", "The remaining notes are on the crystal's structure and ground state.", "Another structure of this formula, one from the Materials Project in space group Pnma, lies 30 meV per atom below the crystal."], "on_the_method": {"known_error": "Twenty donors' levels were 0.15 eV from measured ones on average, but the seven deeper than 0.1 eV were 0.4 off and the worst 1.4; formation energies were 0.5 eV off for Schottky and Frenkel pairs, nearly all in halides, and a like calculation of neutral oxygen vacancies was 0.8 eV off."}}, "run_times": {"this_property": ["Our DFT code, r²SCAN single point (14 atoms, 4×4×4 k-mesh): 8 s on 4 vCPUs (AMD EPYC).", "Our DFT code, HSE06 single point with band energies (14 atoms, 3×3×3 k-mesh, bands at 2 k-points): 36 s on 16 vCPUs (AMD EPYC).", "Our DFT code, r²SCAN single point with band energies (14 atoms, 4×4×4 k-mesh, bands at 4 k-points): 10 s on 4 vCPUs (AMD EPYC).", "Our DFT code, r²SCAN DFPT Γ-point phonons, permittivity and Born charges with their ground state (14 atoms, 4×4×4 k-mesh, further k-points of its own for the field's response): 31 s on 16 vCPUs (AMD EPYC).", "pydefect, finite-size charge corrections, 13 runs: 2 to 5 s each on 4 vCPUs (AMD EPYC), summing to 41 s.", "Its runs, timed or not, include those on the perfect crystal, and any on an element, but not those behind its hull of competing phases."]}}